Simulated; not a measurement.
{"formula": "LiSnRuO4", "space_group": "Imma", "property": "relaxed structure and formation energy", "method": {"name": "r²SCAN", "program": "dft", "known_error": "On oxides and halides in our tests, it missed measured formation enthalpies by 0.07 eV per atom and volumes by 1% on average. Its competing phases and elements may have used any of our builds. Put on one zero, their energies agreed within 0.13 meV per atom in nine of ten, but about one magnetic run in fifty ended in another state."}, "notes": ["A learned potential took the relaxation's first steps, and DFT finished it. No distortion of lower symmetry was looked for, except any that an order of spins or orbitals brings, so the crystal may be unstable against one.", "The values with spin–orbit coupling rest on a further run, with no atom moved and the spins started along c. All the others leave it out.", "The hull is built from a list of measured and predicted phases of these elements, in the same method. Most of those were relaxed by a learned potential and then loosely by DFT, which in a few left the potential's cell as it was.", "In our tests the cohesive energies of 22 transition metals missed by 0.4 eV per atom on average, and a compound carries its elements' errors in proportion.", "The states at the Fermi level are averaged over about 0.1 eV.", "A label such as O1 counts that element's sites, in the structure's order.", "Our list of phases has no other structure of this formula, so none was compared.", "Without a U, r²SCAN can turn an insulating oxide or halide with moments into a metal.", "r²SCAN can give a metal moments that are too large, or that the real one lacks, and can choose the wrong order."], "caution": "Some of these results are doubtful; see the notes after them.", "structure": {"cell": {"a": 5.581, "b": 6.332, "c": 9.016}, "sites": [["Li", "4e", 0, 0.25, 0.6315], ["Sn", "4a", 0, 0, 0], ["Ru", "4c", 0.25, 0.25, 0.25], ["O", "8h", 0, 0.0103, 0.2289], ["O", "8i", 0.2426, 0.25, 0.018]], "relaxed_in": "r²SCAN", "before_relaxation": {"source": "a calculated one from the Alexandria database", "space_group": "Imma", "cell": {"a": 5.665, "b": 6.419, "c": 9.15}, "sites": [["Li", "4e", 0, 0.25, 0.6308], ["Sn", "4a", 0, 0, 0], ["Ru", "4c", 0.25, 0.25, 0.25], ["O", "8h", 0, 0.0118, 0.2296], ["O", "8i", 0.2436, 0.25, 0.0195]]}}, "values": {"formation_energy_eV_per_atom": -1.596, "energy_above_hull_meV_per_atom": 71, "cohesive_energy_eV_per_atom": 4.81, "band_gap_eV": 0.0, "states_at_fermi_level_per_eV_per_atom": 0.27, "unenhanced_sommerfeld_coefficient_mJ_per_K2_per_mol_of_atoms": 0.64, "density_g_per_cm3": 6.06, "volume_Å3_per_atom": 11.38, "magnetic_order": "ferromagnetic", "kind_of_order_is_decided_in_this_method": false, "net_moment_μB_per_formula_unit": 0.25, "formation_energy_with_spin_orbit_eV_per_atom": -1.594, "band_gap_with_spin_orbit_eV": 0.0, "dimensions_of_bonding": 3, "is_polar": false, "nearest_neighbours_Å": {"Li–O": 1.97, "Sn–O": 2.06, "Ru–O": 2.07}, "neighbours": {"Li": "4 O (2 at 1.97 and 2 at 2.07 Å) [LiO₄ tetrahedron, angles 94 to 115°]", "Sn": "6 O (2 at 2.06 and 4 at 2.09 Å) [SnO₆ octahedron, angles 81 to 99°]", "Ru": "6 O (4 at 2.07 and 2 at 2.09 Å) and 2 Ru at 2.79 Å [RuO₆ octahedron, angles 84 to 96°]", "O1": "1 Sn at 2.06 Å, 2 Ru at 2.07 Å and 1 Li at 2.07 Å", "O2": "1 Li at 1.97 Å, 2 Sn at 2.09 Å and 1 Ru at 2.09 Å"}, "shortest_distances_of_other_pairs_Å": {"Sn–Ru": 3.09, "Sn–Sn": 3.17, "Li–Sn": 3.42, "Li–Li": 3.51, "Li–Ru": 3.62}, "lowest_mixture_of_other_formulas": [{"formula": "Li2SnO3", "space_group": "C2/c", "share_of_atoms": 0.429, "formation_energy_eV_per_atom": -2.061}, {"formula": "RuO2", "space_group": "P4_2/mnm", "share_of_atoms": 0.321, "formation_energy_eV_per_atom": -1.193, "structure_is_from": "the Materials Project"}, {"formula": "SnO2", "space_group": "P4_2/mnm", "share_of_atoms": 0.214, "formation_energy_eV_per_atom": -1.869, "structure_is_from": "the Materials Project"}, {"formula": "Ru", "share_of_atoms": 0.036}], "energy_above_that_mixture_meV_per_atom": 71}, "notes_on_the_results": {"notes": ["Through its 4 O, Li shares corners with 6 Sn and 6 Ru. Through its 6 O, Sn shares edges with 2 Sn and 4 Ru, and corners with 6 Li. Through its 6 O, Ru shares edges with 4 Sn and 2 Ru, and corners with 6 Li.", "The formation energy is relative to bcc Li, grey Sn, hcp Ru and O₂ molecules.", "The magnetic order is undecided, since the lowest states are too close to rank with confidence.", "It has no gap, as the valence and conduction bands overlap, by at least 0.64 eV.", "With spin–orbit coupling it has no gap, as the valence and conduction bands, of both spins together, overlap by at least 0.56 eV. Without it there is none, as they overlap by at least 0.56 eV. The two overlaps come from different k-points, so a change in them needn't all be the coupling's. Its states at the Fermi level have no value with spin–orbit coupling, since the ground state and the further runs with it and without it don't all have the same net moment, which may or may not be the coupling's doing."]}, "run_times": {"relaxation_and_ground_state": ["The learned potential PET-MAD, first guess at the structure, which DFT may not use (14 atoms): 12 s on 4 vCPUs (AMD EPYC).", "r²SCAN single point, 3 runs (14 atoms): from 9 s (128 k-points, light settings) to 17 s (128 k-points, spin-polarised, light settings) on 4 vCPUs (Intel Xeon), summing to 41 s.", "r²SCAN single point, 10 runs: from 7 s (28 atoms, 64 k-points, spin-polarised, light settings) to 40 s (28 atoms, 288 k-points, spin-polarised) on 16 vCPUs (Intel Xeon), summing to 2.7 min.", "r²SCAN relaxation, 2 runs (14 atoms): 12 s (240 k-points, 5 steps) and 31 s (288 k-points, spin-polarised, 10 steps) on 16 vCPUs (Intel Xeon).", "r²SCAN single point with band energies, 3 runs (14 atoms, 576 k-points, spin-polarised): from 33 s (bands at 231 k-points) to 49 s (bands at 13 k-points) on 16 vCPUs (Intel Xeon), summing to 2.1 min.", "r²SCAN single point with density of states (14 atoms, 128 k-points, 1,024-point k-mesh for the density of states, spin-polarised): 22 s on 16 vCPUs (Intel Xeon).", "r²SCAN+SOC single point with density of states (14 atoms, 128 k-points, 1,024-point k-mesh for the density of states): 48 s on 16 vCPUs (Intel Xeon).", "r²SCAN+SOC single point with band energies (14 atoms, 128 k-points, bands at 16 k-points): 26 s on 16 vCPUs (Intel Xeon).", "Together these used 1.9 vCPU-hours."]}}